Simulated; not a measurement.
{"molecule": "Al(tBu)", "what": "The cross section and rate for the ionisation of (tert-butyl)aluminium by electrons, with its polarisability, in the gas", "formula": "C4H9Al", "ligands": {"tBu": "tert-butyl"}, "about": "Each species is calculated as one molecule in vacuum, in its lowest form found. Molecules are chosen to fill series, and some have never been made.", "series": ["The ions of M(tBu), in the gas", "The ions of AlX, in the gas", "The ions of AlHₙ(tBu), in the gas", "The ions of AlMeₙ(tBu), in the gas", "The ions of Al(tBu)ₙ, in the gas", "The ions of Al(tBu)Clₙ, in the gas"], "method": {"structure": "The lowest form found of the neutral, a singlet, from starts that the learned potential OrbMol-v2 proposed. It was relaxed in ωB97X-D3(BJ), in PySCF.", "cross_section": "The binary-encounter-Bethe (BEB) model of Kim and Rudd (Phys. Rev. A 50, 3954), a formula with no fitted constant, on the binding and kinetic energies of Hartree–Fock orbitals from PySCF 2.15.1. Those are in def2-TZVP. The level with the largest share (95%) of the orbital that ωB97X-D3(BJ)'s ion lacks is moved to ωB97M-V's vertical ionisation energy, as is any that lies above that, and the others keep Hartree–Fock's energies, which are often too deep. The rates depend strongly on those levels, so they're rougher than the peak. It's the total over all the ions that a collision gives, but leaves out excitation followed by autoionisation. Orbitals of like energies are listed together. Atoms beyond Ne have that basis uncontracted, and SBKJC core potentials, after Huo and Kim (Chem. Phys. Lett. 319, 576). Ionisation from those cores is left out.", "on_G₀W₀'s_levels": "The same sum, on ωB97X-D3(BJ)'s orbitals in that basis, with their binding energies from PySCF's G₀W₀ (density-fitted, by analytic continuation), and with no level moved. Each estimates a band of the photoelectron spectrum, without spin–orbit coupling, though beyond about 20 eV a real band often breaks up into satellites. Levels that DFT puts deeper than 40 eV only keep DFT's energies, and are marked so. A level's make-up is Löwdin's, in the free atoms' orbitals.", "dipole_and_polarisability": "ωB97M-V without its VV10 term, in PySCF, with all electrons in x2c-TZVPPall and diffuse functions. The polarisability is the electronic part alone, from the dipole in small static fields."}, "checks_against_measurements": ["On 13 measured peak cross sections of main-group molecules (etchants, CO2 and halides of Si, Ga, Ge and Sn), BEB on Hartree–Fock's levels is off by a mean of 1.54 Å² (20.6%), and it misses the limits that were set beforehand (20% in values, 50% in their differences, and 85% of those with the right sign). Its mean signed error is -9.8%, and its largest is 3.71 Å². Its differences between related molecules are 38% off, and 10 of the 11 that are clearly not zero have the right sign. On those 13, BEB on G₀W₀'s levels is off by 22.7%, and misses the limits too. On 7 more (alcohols, oxides of nitrogen and C2H2), which are too few to judge, the two are off by 12.5% and 20.6%, or 16.1% and 19.5% with a rough value for SiMe4.", "The rates, and the cross sections away from the peak, aren't checked.", "On 240 measured photoelectron bands up to 20 eV, of 50 small closed-shell molecules with no metal (matched in order), G₀W₀ is off by a mean of 0.24 eV (1.6%) and at most 1.0 eV, which passes the limit of 3% that was set beforehand. On 58 measured first bands of closed shells, many with heavy atoms, G₀W₀ is off by a mean of 0.15 eV (1.3%) and at most 0.5 eV, which passes the limit of 3% that was set beforehand. Radicals' aren't checked.", "On 16 measured polarisabilities (of hydrides, halides, three metallocenes and OsO4), ωB97M-V is off by a mean of 0.31 Å³ (3.6%), which passes the limit of 6% that was set beforehand, as do its trends. It had no case like this one, so this counts as unchecked."], "vertical_ionisation_energy_eV": {"ωB97M-V": 7.19, "PBE0-D3(BJ)": 7.08, "r²SCAN-D4": 7.01, "B2GP-PLYP-D3(BJ)": 7.15, "CCSD(T)": 7.34}, "Hartree–Fock_orbitals_[binding_eV,kinetic_eV,electrons]": [[7.3, 16.4, 2, "moved to the ionisation energy"], [11.2, 20.2, 2], [12.5, 34.1, 4], [13.9, 28.1, 2], [14.5, 26.5, 4], [16.0, 25.4, 4], [16.9, 21.9, 2], [20.1, 33.7, 2], [25.2, 34.4, 4], [29.1, 33.9, 2], [305.1, 435.9, 8]], "BEB_cross_section_Å²": {"8 eV": 0.351, "10 eV": 1.2, "12 eV": 2.0, "15 eV": 3.64, "20 eV": 6.93, "30 eV": 11.3, "50 eV": 14.5, "70 eV": 14.8, "100 eV": 14.0, "200 eV": 10.7, "500 eV": 6.07, "1000 eV": 3.63}, "its_peak": {"eV": 64, "Å²": 14.9}, "BEB_rate_coefficient_for_Maxwellian_electrons_m³_per_s": {"kT = 2 eV": {"value": 1.3e-15, "with_the_methods'_highest_and_lowest_ionisation_energies": [1.2e-15, 1.4e-15]}, "kT = 3 eV": {"value": 6.4e-15, "with_the_methods'_highest_and_lowest_ionisation_energies": [6e-15, 7e-15]}, "kT = 5 eV": {"value": 3e-14, "with_the_methods'_highest_and_lowest_ionisation_energies": [2.8e-14, 3.1e-14]}, "kT = 10 eV": {"value": 1.2e-13, "with_the_methods'_highest_and_lowest_ionisation_energies": [1.2e-13, 1.3e-13]}}, "on_G₀W₀'s_levels": {"G₀W₀_levels_[binding_eV,kinetic_eV,electrons,make-up]": [[7.4, 19.7, 2, "30% C 2p, 29% Al 3p"], [10.8, 18.2, 2, "51% Al 3s, 32% C 2p"], [11.7, 34.7, 4, "75% C 2p, 22% H 1s"], [13.1, 28.8, 2, "56% C 2p, 42% H 1s"], [13.7, 27.0, 4, "61% C 2p, 36% H 1s"], [15.0, 26.0, 4, "67% C 2p, 28% H 1s"], [15.6, 22.0, 2, "69% C 2p, 22% H 1s"], [17.9, 34.4, 2, "41% C 2p, 30% C 2s"], [22.2, 35.2, 4, "48% C 2s, 34% H 1s"], [24.9, 34.6, 2, "64% C 2s, 20% H 1s"], [279.2, 435.5, 8, "99% C 1s", "DFT's"]], "BEB_cross_section_Å²": {"8 eV": 0.201, "10 eV": 0.927, "12 eV": 1.76, "15 eV": 3.73, "20 eV": 7.51, "30 eV": 12.4, "50 eV": 15.7, "70 eV": 16.0, "100 eV": 15.1, "200 eV": 11.5, "500 eV": 6.51, "1000 eV": 3.89}, "its_peak": {"eV": 64, "Å²": 16.1}, "BEB_rate_coefficient_for_Maxwellian_electrons_m³_per_s": {"kT = 2 eV": 1.1e-15, "kT = 3 eV": 6e-15, "kT = 5 eV": 3e-14, "kT = 10 eV": 1.3e-13}, "agreement": "Its first level, at 7.43 eV, is 3% above ωB97M-V's vertical ionisation energy. Its peak is 8% above that on Hartree–Fock's levels, and its rate at kT = 3 eV is 6% below theirs."}, "in_ωB97M-V": {"dipole_moment_D": 0.35, "mean_polarisability_Å³": 14.5}, "atoms_in_ωB97X-D3(BJ)_Å": "Al 0.000 0.000 0.000; C -2.269 1.709 -0.559; C -1.906 0.522 0.345; C -2.805 -0.681 0.025; C -2.053 0.915 1.821; H -2.161 1.462 -1.631; H -3.318 2.030 -0.408; H -1.632 2.590 -0.360; H -2.561 -1.558 0.651; H -3.874 -0.449 0.200; H -2.714 -0.997 -1.030; H -1.786 0.085 2.500; H -1.411 1.774 2.087; H -3.094 1.206 2.064", "run_times": ["ωB97X-D3(BJ) relaxations of a neutral species, with its vibrations, and its single points in four functionals and with spin–orbit coupling, and its ions at that structure, its Hartree–Fock orbitals and its dipole in small fields, in PySCF (14 atoms): 429 s on 4 vCPUs (AMD EPYC).", "ωB97X-D3(BJ) single points of a neutral and its cation, with the neutral's Hartree–Fock orbitals and G0W0 levels, in PySCF (14 atoms): 71 s on 4 vCPUs (Intel Xeon)."]}